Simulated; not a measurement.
{"formula": "YGaSi", "space_group": "Imma", "property": "orbital make-up of the electronic states", "method": {"name": "r²SCAN, with Löwdin's projections of the states", "program": "our DFT code", "known_error": "In our tests on 61 crystals, our DFT code and VASP agreed within 0.05 eV on a centre and 1 point on a share nine times in ten, but another choice of orbitals often changes a share by 10 to 60% of itself, and typically moves a centre by 0.1 eV, or by 0.3 for an early metal's d and 0.7 for a metal's p."}, "notes": ["Our DFT code projects the states on free atoms' orbitals, made orthogonal by Löwdin's method, and our own script averages over energy, so counts and shares are approximate.", "A shell's centre is the mean energy of the middle 80% of its filled states, over all its element's atoms, and its marks are the means around their 10% and 90% points. Its count includes its share of the bonds, so a formally empty shell has one too.", "Energies are from the Fermi level, and states are counted down to −17 eV. A shell may have gaps between its marks, so its centre is a mean and needn't be a level. Weight in a distant band can pull a mark far out, and the centre too.", "Densities of states are of both spins, and are converged to about 5%, except beside narrow peaks and in dips. Those at the Fermi level are averaged over about 0.1 eV, so beside a steep edge they take in its tail.", "The rest of the states lies in shells that aren't named, such as most elements' outer s, or in no orbital, as between the atoms. Most metals' empty p shells aren't projected on, so their neighbours' counts and shares take in part of that weight.", "The d shell of Y is wide enough to take in part of the neighbours' states, so its weight in the filled states and at the Fermi level can be too high."], "values": {"filled_shells": {"Y 4d": {"electrons_per_atom": 2.2, "centre_eV": -2.6, "lower_mark_eV": -8.0, "upper_mark_eV": -0.5}, "Ga 4s": {"electrons_per_atom": 0.9, "centre_eV": -8.09, "lower_mark_eV": -10.5, "upper_mark_eV": -4.4}, "Ga 4p": {"electrons_per_atom": 2.4, "centre_eV": -3.64, "lower_mark_eV": -8.5, "upper_mark_eV": -1.3}, "Si 3p": {"electrons_per_atom": 2.9, "centre_eV": -4.19, "lower_mark_eV": -8.5, "upper_mark_eV": -1.6}}, "states_at_the_fermi_level_per_eV_per_atom": 0.22, "mean_states_per_eV_per_atom_in_ranges_from_the_fermi_level": {"−1.5 to 0 eV": 0.32, "−0.3 to 0 eV": 0.26, "0 to 0.3 eV": 0.22, "0 to 1.5 eV": 0.42}, "shares_at_the_fermi_level_percent": {"Y 4d": 53, "Si 3p": 18, "Ga 4p": 13, "Ga 4s": 2, "the rest": 14}, "states_at_the_fermi_level_per_eV_per_atom_of_its_element": {"Y 4d": 0.35, "Ga 4s": 0.015, "Ga 4p": 0.086, "Si 3p": 0.12}}, "structure": {"cell": {"a": 4.164, "b": 8.121, "c": 6.995}, "sites": [["Y", "4a", 0, 0, 0], ["Ga", "4e", 0, 0.25, 0.3336], ["Si", "4e", 0, 0.25, 0.6718]], "relaxed_in": "r²SCAN", "starting_structure": "a calculated one from the Alexandria database"}, "ground_state": {"method": "r²SCAN", "program": "our DFT code", "energy_above_hull_meV_per_atom": 27, "magnetic_order": "none"}, "notes_on_the_results": {"notes": ["Within 1.5 eV of the Fermi level the density of states, per eV and atom and averaged over about 0.1 eV, is highest (0.56) at +0.90 eV. Within 1.5 eV of the Fermi level it is lowest (0.20) at +0.10 eV.", "The remaining notes are on the crystal's structure and ground state.", "The crystal lies 27 meV per atom above another structure of this formula, one from Alexandria in space group Imma too but with its atoms arranged differently."]}, "run_times": {"this_property": ["Our DFT code, r²SCAN single point with density of states (6 atoms, 10×10×10 k-mesh, 18×18×18 k-mesh for the density of states): 12 s on 16 vCPUs (AMD EPYC)."]}}